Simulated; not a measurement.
{"material": "amorphous B₀.₇Sr₀.₃O₁.₃₅ on 4H-SiC", "family": "amorphous insulators on GaN and silicon carbide", "design": {"channel": "4H-SiC", "host": "B", "guest": "Sr", "share": 0.3, "nitrogen": 0}, "what": "one periodic stack of amorphous B₀.₇Sr₀.₃O₁.₃₅ and 4H-SiC(0001), with two interfaces", "formula": "Sr15B34C120H24O78Si120", "method": "Quenched from the melt with the learned potential PET-MAD, and partly relaxed in r²SCAN with the channel's inner planes held. The barriers use this stack's line-up, HSE06 edges for the channel, and dielectric-dependent PBE0 edges for the vibrating glass. The channel is two mirrored halves, whose backs are capped with hydrogen and face each other across a gap.", "check_against_measurements": {"summary": "Barriers for holes were compared with 18 photoemission values from three groups, mostly of simple oxides on GaN. A change of insulator within one group's values was 0.63 eV off, against 1.03 eV for predicting no change, but among the metal oxides alone it was hardly better than predicting no change. Barriers for electrons failed the same check (1.6 eV off, no better than no change), and oxynitrides, the interface's own dipole and the other properties are unchecked.", "properties": {"barrier for holes": {"bar": "missed, with an error in a change of 0.63 eV, where 0.5 was allowed and predicting no change gives 1.03", "least_change_taken_as_resolved": "0.65 eV"}}, "failed": {"barrier for electrons": "an error in a change of 1.63 eV, against a bar of 0.50 and 1.60 for predicting no change"}}, "known_limit": "Against 12 measured cases on GaN and SiC, ten of this method's conduction edges were within about 0.8 eV, as often high as low. MgO's was about 3 eV too low, and that of an oxide of Al and Ti 1.5 eV too high. So a change in the barrier for electrons between insulators was no better than predicting none.", "caveats": ["By our own rule, a cell is partly crystallised if its cations' strongest Bragg peak is over half a perfect crystal's. Glassy ones have 0.15 to 0.4 of it, and some lie between.", "The hybrid's gaps of these glasses can miss those of real films by about 2 eV either way. Silica's is 9.9 eV against a measured 8.9 (Afanas'ev and Stesmans, 2000), and MgO's barriers on GaN are 2.3 eV for holes and 0.1 for electrons, against a measured 1.2 and 2.8 (Supardan and colleagues, 2019)."], "quench_ps": 13.8, "partly_crystallised": false, "strongest_bragg_peak_of_the_cations": 0.169, "barriers_ev": {"electrons": 1.717, "holes": 3.074}, "r2scan_gap_at_one_k_point_ev": 2.989, "largest_force_left_ev_angstrom": 0.162, "structure_from_learned_potential": {"lattice_angstrom": [[9.228, 5.328, 0.0], [-9.228, 5.328, 0.0], [0.0, 0.0, 52.154]], "sites_fractional": [["Si", 0.9945, 0.5002, 0.5248], ["Si", 0.1638, 0.8314, 0.529], ["Si", 0.9947, 0.9967, 0.5267], ["Si", 0.1659, 0.3357, 0.5238], ["Si", 0.3383, 0.6731, 0.5255], ["Si", 0.3338, 0.1677, 0.5285], ["Si", 0.5059, 0.5036, 0.5253], ["Si", 0.6622, 0.8369, 0.5242], ["Si", 0.4996, 0.9964, 0.5255], ["Si", 0.6701, 0.3349, 0.5234], ["Si", 0.8288, 0.6678, 0.5244], ["Si", 0.8426, 0.1711, 0.5251], ["C", 0.1659, 0.6659, 0.5149], ["C", 0.3324, 0.0001, 0.5152], ["C", 0.166, 0.1661, 0.5144], ["C", 0.3366, 0.5024, 0.5144], ["C", 0.4985, 0.8348, 0.5114], ["C", 0.5004, 0.3336, 0.5141], ["C", 0.6654, 0.6705, 0.5125], ["C", 0.8324, 0.0013, 0.5132], ["C", 0.6695, 0.1657, 0.5141], ["C", 0.8324, 0.5032, 0.512], ["C", 0.9992, 0.8324, 0.5142], ["C", 0.0008, 0.3375, 0.5122], ["Si", 0.1666, 0.6672, 0.4779], ["Si", 0.3324, 0.9997, 0.4783], ["Si", 0.1666, 0.1658, 0.4779], ["Si", 0.3343, 0.5007, 0.4774], ["Si", 0.4995, 0.8337, 0.4764], ["Si", 0.4993, 0.3329, 0.4775], ["Si", 0.6664, 0.6674, 0.4767], ["Si", 0.8333, 0.0003, 0.4772], ["Si", 0.667, 0.1657, 0.4773], ["Si", 0.8335, 0.501, 0.4765], ["Si", 0.0004, 0.8335, 0.4778], ["Si", 0.9998, 0.3339, 0.4766], ["C", 0.1667, 0.5, 0.4652], ["C", 0.3333, 0.8333, 0.4652], ["C", 0.1667, 1.0, 0.4652], ["C", 0.3333, 0.3333, 0.4652], ["C", 0.5, 0.6667, 0.4652], ["C", 0.5, 0.1667, 0.4652], ["C", 0.6667, 0.5, 0.4652], ["C", 0.8333, 0.8333, 0.4652], ["C", 0.6667, 1.0, 0.4652], ["C", 0.8333, 0.3333, 0.4652], ["C", 0.0, 0.6667, 0.4652], ["C", 0.0, 0.1667, 0.4652], ["Si", 0.1667, 0.5, 0.4289], ["Si", 0.3333, 0.8333, 0.4289], ["Si", 0.1667, 1.0, 0.4289], ["Si", 0.3333, 0.3333, 0.4289], ["Si", 0.5, 0.6667, 0.4289], ["Si", 0.5, 0.1667, 0.4289], ["Si", 0.6667, 0.5, 0.4289], ["Si", 0.8333, 0.8333, 0.4289], ["Si", 0.6667, 1.0, 0.4289], ["Si", 0.8333, 0.3333, 0.4289], ["Si", 0.0, 0.6667, 0.4289], ["Si", 0.0, 0.1667, 0.4289], ["C", 0.1667, 0.6667, 0.4168], ["C", 0.3333, 0.0, 0.4168], ["C", 0.1667, 0.1667, 0.4168], ["C", 0.3333, 0.5, 0.4168], ["C", 0.5, 0.8333, 0.4168], ["C", 0.5, 0.3333, 0.4168], ["C", 0.6667, 0.6667, 0.4168], ["C", 0.8333, 0.0, 0.4168], ["C", 0.6667, 0.1667, 0.4168], ["C", 0.8333, 0.5, 0.4168], ["C", 0.0, 0.8333, 0.4168], ["C", 0.0, 0.3333, 0.4168], ["Si", 0.1667, 0.6667, 0.3806], ["Si", 0.3333, 0.0, 0.3806], ["Si", 0.1667, 0.1667, 0.3806], ["Si", 0.3333, 0.5, 0.3806], ["Si", 0.5, 0.8333, 0.3806], ["Si", 0.5, 0.3333, 0.3806], ["Si", 0.6667, 0.6667, 0.3806], ["Si", 0.8333, 0.0, 0.3806], ["Si", 0.6667, 0.1667, 0.3806], ["Si", 0.8333, 0.5, 0.3806], ["Si", 0.0, 0.8333, 0.3806], ["Si", 0.0, 0.3333, 0.3806], ["C", 1.0, 0.5, 0.3686], ["C", 0.1667, 0.8333, 0.3686], ["C", 0.0, 0.0, 0.3686], ["C", 0.1667, 0.3333, 0.3686], ["C", 0.3333, 0.6667, 0.3686], ["C", 0.3333, 0.1667, 0.3686], ["C", 0.5, 0.5, 0.3686], ["C", 0.6667, 0.8333, 0.3686], ["C", 0.5, 1.0, 0.3686], ["C", 0.6667, 0.3333, 0.3686], ["C", 0.8333, 0.6667, 0.3686], ["C", 0.8333, 0.1667, 0.3686], ["Si", 1.0, 0.5, 0.3323], ["Si", 0.1667, 0.8333, 0.3323], ["Si", 0.0, 0.0, 0.3323], ["Si", 0.1667, 0.3333, 0.3323], ["Si", 0.3333, 0.6667, 0.3323], ["Si", 0.3333, 0.1667, 0.3323], ["Si", 0.5, 0.5, 0.3323], ["Si", 0.6667, 0.8333, 0.3323], ["Si", 0.5, 1.0, 0.3323], ["Si", 0.6667, 0.3333, 0.3323], ["Si", 0.8333, 0.6667, 0.3323], ["Si", 0.8333, 0.1667, 0.3323], ["C", 0.1667, 0.6667, 0.3202], ["C", 0.3333, 0.0, 0.3202], ["C", 0.1667, 0.1667, 0.3202], ["C", 0.3333, 0.5, 0.3202], ["C", 0.5, 0.8333, 0.3202], ["C", 0.5, 0.3333, 0.3202], ["C", 0.6667, 0.6667, 0.3202], ["C", 0.8333, 0.0, 0.3202], ["C", 0.6667, 0.1667, 0.3202], ["C", 0.8333, 0.5, 0.3202], ["C", 0.0, 0.8333, 0.3202], ["C", 0.0, 0.3333, 0.3202], ["H", 0.1667, 0.6667, 0.2997], ["H", 0.3333, 0.0, 0.2997], ["H", 0.1667, 0.1667, 0.2997], ["H", 0.3333, 0.5, 0.2997], ["H", 0.5, 0.8333, 0.2997], ["H", 0.5, 0.3333, 0.2997], ["H", 0.6667, 0.6667, 0.2997], ["H", 0.8333, 0.0, 0.2997], ["H", 0.6667, 0.1667, 0.2997], ["H", 0.8333, 0.5, 0.2997], ["H", 0.0, 0.8333, 0.2997], ["H", 0.0, 0.3333, 0.2997], ["Si", 0.9952, 0.4998, 0.0006], ["Si", 0.1638, 0.8357, 0.0004], ["Si", 0.0055, 0.001, 0.001], ["Si", 0.1667, 0.3337, 0.9981], ["Si", 0.3368, 0.6644, 0.9994], ["Si", 0.3355, 0.1662, 0.0009], ["Si", 0.4963, 0.5037, 0.9998], ["Si", 0.6725, 0.835, 0.9997], ["Si", 0.499, 0.0058, 0.0001], ["Si", 0.6737, 0.3386, 0.9997], ["Si", 0.8301, 0.6713, 0.0006], ["Si", 0.8327, 0.1661, 0.9976], ["C", 0.1685, 0.6682, 0.0102], ["C", 0.3315, 0.9989, 0.013], ["C", 0.1698, 0.1691, 0.0118], ["C", 0.3313, 0.4993, 0.0127], ["C", 0.5033, 0.837, 0.0102], ["C", 0.5031, 0.3371, 0.0106], ["C", 0.6638, 0.667, 0.0126], ["C", 0.8372, 0.0016, 0.0114], ["C", 0.6674, 0.1691, 0.0119], ["C", 0.8333, 0.5057, 0.0126], ["C", 0.9987, 0.8326, 0.0131], ["C", 0.9993, 0.3338, 0.0112], ["Si", 0.1671, 0.6667, 0.0478], ["Si", 0.3329, 0.9998, 0.0487], ["Si", 0.1671, 0.1675, 0.0481], ["Si", 0.3326, 0.4996, 0.0483], ["Si", 0.5009, 0.8341, 0.0477], ["Si", 0.5008, 0.3343, 0.0478], ["Si", 0.666, 0.6666, 0.0485], ["Si", 0.834, 0.0006, 0.0479], ["Si", 0.6672, 0.1673, 0.0479], ["Si", 0.833, 0.5008, 0.0485], ["Si", 0.9996, 0.8331, 0.0488], ["Si", 0.9998, 0.333, 0.0476], ["C", 0.1667, 0.5, 0.0602], ["C", 0.3333, 0.8333, 0.0602], ["C", 0.1667, 1.0, 0.0602], ["C", 0.3333, 0.3333, 0.0602], ["C", 0.5, 0.6667, 0.0602], ["C", 0.5, 0.1667, 0.0602], ["C", 0.6667, 0.5, 0.0602], ["C", 0.8333, 0.8333, 0.0602], ["C", 0.6667, 1.0, 0.0602], ["C", 0.8333, 0.3333, 0.0602], ["C", 0.0, 0.6667, 0.0602], ["C", 0.0, 0.1667, 0.0602], ["Si", 0.1667, 0.5, 0.0966], ["Si", 0.3333, 0.8333, 0.0966], ["Si", 0.1667, 1.0, 0.0966], ["Si", 0.3333, 0.3333, 0.0966], ["Si", 0.5, 0.6667, 0.0966], ["Si", 0.5, 0.1667, 0.0966], ["Si", 0.6667, 0.5, 0.0966], ["Si", 0.8333, 0.8333, 0.0966], ["Si", 0.6667, 1.0, 0.0966], ["Si", 0.8333, 0.3333, 0.0966], ["Si", 0.0, 0.6667, 0.0966], ["Si", 0.0, 0.1667, 0.0966], ["C", 0.1667, 0.6667, 0.1086], ["C", 0.3333, 0.0, 0.1086], ["C", 0.1667, 0.1667, 0.1086], ["C", 0.3333, 0.5, 0.1086], ["C", 0.5, 0.8333, 0.1086], ["C", 0.5, 0.3333, 0.1086], ["C", 0.6667, 0.6667, 0.1086], ["C", 0.8333, 0.0, 0.1086], ["C", 0.6667, 0.1667, 0.1086], ["C", 0.8333, 0.5, 0.1086], ["C", 0.0, 0.8333, 0.1086], ["C", 0.0, 0.3333, 0.1086], ["Si", 0.1667, 0.6667, 0.1448], ["Si", 0.3333, 0.0, 0.1448], ["Si", 0.1667, 0.1667, 0.1448], ["Si", 0.3333, 0.5, 0.1448], ["Si", 0.5, 0.8333, 0.1448], ["Si", 0.5, 0.3333, 0.1448], ["Si", 0.6667, 0.6667, 0.1448], ["Si", 0.8333, 0.0, 0.1448], ["Si", 0.6667, 0.1667, 0.1448], ["Si", 0.8333, 0.5, 0.1448], ["Si", 0.0, 0.8333, 0.1448], ["Si", 0.0, 0.3333, 0.1448], ["C", 1.0, 0.5, 0.1568], ["C", 0.1667, 0.8333, 0.1568], ["C", 0.0, 0.0, 0.1568], ["C", 0.1667, 0.3333, 0.1568], ["C", 0.3333, 0.6667, 0.1568], ["C", 0.3333, 0.1667, 0.1568], ["C", 0.5, 0.5, 0.1568], ["C", 0.6667, 0.8333, 0.1568], ["C", 0.5, 1.0, 0.1568], ["C", 0.6667, 0.3333, 0.1568], ["C", 0.8333, 0.6667, 0.1568], ["C", 0.8333, 0.1667, 0.1568], ["Si", 1.0, 0.5, 0.1931], ["Si", 0.1667, 0.8333, 0.1931], ["Si", 0.0, 0.0, 0.1931], ["Si", 0.1667, 0.3333, 0.1931], ["Si", 0.3333, 0.6667, 0.1931], ["Si", 0.3333, 0.1667, 0.1931], ["Si", 0.5, 0.5, 0.1931], ["Si", 0.6667, 0.8333, 0.1931], ["Si", 0.5, 1.0, 0.1931], ["Si", 0.6667, 0.3333, 0.1931], ["Si", 0.8333, 0.6667, 0.1931], ["Si", 0.8333, 0.1667, 0.1931], ["C", 0.1667, 0.6667, 0.2052], ["C", 0.3333, 0.0, 0.2052], ["C", 0.1667, 0.1667, 0.2052], ["C", 0.3333, 0.5, 0.2052], ["C", 0.5, 0.8333, 0.2052], ["C", 0.5, 0.3333, 0.2052], ["C", 0.6667, 0.6667, 0.2052], ["C", 0.8333, 0.0, 0.2052], ["C", 0.6667, 0.1667, 0.2052], ["C", 0.8333, 0.5, 0.2052], ["C", 0.0, 0.8333, 0.2052], ["C", 0.0, 0.3333, 0.2052], ["H", 0.1667, 0.6667, 0.2257], ["H", 0.3333, 0.0, 0.2257], ["H", 0.1667, 0.1667, 0.2257], ["H", 0.3333, 0.5, 0.2257], ["H", 0.5, 0.8333, 0.2257], ["H", 0.5, 0.3333, 0.2257], ["H", 0.6667, 0.6667, 0.2257], ["H", 0.8333, 0.0, 0.2257], ["H", 0.6667, 0.1667, 0.2257], ["H", 0.8333, 0.5, 0.2257], ["H", 0.0, 0.8333, 0.2257], ["H", 0.0, 0.3333, 0.2257], ["O", 0.8348, 0.3437, 0.7156], ["O", 0.9214, 0.7563, 0.6084], ["O", 0.3456, 0.1524, 0.9695], ["O", 0.8251, 0.2856, 0.6599], ["O", 0.1314, 0.6057, 0.8301], ["O", 0.0513, 0.987, 0.6977], ["B", 0.0388, 0.0389, 0.8765], ["Sr", 0.5956, 0.1869, 0.6925], ["O", 0.6907, 0.8233, 0.9681], ["B", 0.964, 0.404, 0.6547], ["B", 0.7334, 0.6146, 0.7848], ["O", 0.505, 0.7454, 0.6345], ["B", 0.1964, 0.7414, 0.8415], ["O", 0.567, 0.3516, 0.662], ["O", 0.6841, 0.6751, 0.6962], ["O", 0.0932, 0.0566, 0.6367], ["B", 0.8363, 0.4092, 0.9553], ["O", 0.435, 0.1142, 0.931], ["O", 0.0094, 0.664, 0.6899], ["O", 0.0237, 0.9868, 0.9697], ["B", 0.6442, 0.8007, 0.6419], ["O", 0.0687, 0.9098, 0.9307], ["O", 0.9676, 0.062, 0.8567], ["B", 0.8283, 0.2632, 0.6322], ["O", 0.5153, 0.8407, 0.593], ["O", 0.2823, 0.2274, 0.6988], ["O", 0.7177, 0.8812, 0.8511], ["O", 0.6885, 0.8414, 0.6665], ["O", 0.4861, 0.5198, 0.9683], ["B", 0.7875, 0.7298, 0.6087], ["O", 0.1501, 0.8488, 0.9688], ["Sr", 0.3356, 0.2841, 0.9282], ["O", 0.8239, 0.6937, 0.9689], ["O", 0.3415, 0.1752, 0.5596], ["O", 0.6465, 0.5972, 0.8735], ["B", 0.5177, 0.3439, 0.6399], ["Sr", 0.8432, 0.7515, 0.845], ["Sr", 0.797, 0.5659, 0.7192], ["O", 0.693, 0.6065, 0.8078], ["O", 0.7955, 0.65, 0.5557], ["O", 0.8847, 0.1911, 0.5567], ["B", 0.1665, 0.1069, 0.699], ["O", 0.3404, 0.839, 0.845], ["B", 0.6073, 0.4976, 0.8902], ["B", 0.0245, 0.2433, 0.5686], ["O", 0.1503, 0.3416, 0.5552], ["O", 0.2191, 0.3253, 0.6449], ["O", 0.5689, 0.4036, 0.9071], ["B", 0.3932, 0.9883, 0.8475], ["O", 0.757, 0.8167, 0.626], ["Sr", 0.5517, 0.1828, 0.5909], ["O", 0.5088, 0.9734, 0.5568], ["B", 0.6678, 0.6036, 0.5686], ["O", 0.5779, 0.3182, 0.7333], ["B", 0.2037, 0.4145, 0.8851], ["B", 0.1542, 0.1904, 0.6413], ["O", 0.1405, 0.3138, 0.9015], ["B", 0.1095, 0.6302, 0.684], ["Sr", 0.5076, 0.7341, 0.8789], ["B", 0.6316, 0.0589, 0.867], ["Sr", 0.7923, 0.0003, 0.5909], ["O", 0.0765, 0.3557, 0.7169], ["B", 0.4331, 0.735, 0.611], ["O", 0.5797, 0.9837, 0.8885], ["B", 0.4114, 0.5772, 0.9545], ["O", 0.9742, 0.9895, 0.5571], ["Sr", 0.1381, 0.9982, 0.5877], ["O", 0.4608, 0.9335, 0.69], ["B", 0.7759, 0.777, 0.9563], ["B", 0.4019, 0.7931, 0.6915], ["B", 0.081, 0.913, 0.957], ["Sr", 0.6706, 0.1244, 0.9297], ["B", 0.8172, 0.0188, 0.8559], ["O", 0.7027, 0.3537, 0.9683], ["O", 0.8116, 0.8166, 0.9309], ["O", 0.2672, 0.5288, 0.8724], ["Sr", 0.066, 0.6259, 0.5984], ["O", 0.4811, 0.7159, 0.6945], ["O", 0.0745, 0.7481, 0.8496], ["O", 0.8508, 0.3832, 0.9312], ["O", 0.1578, 0.7936, 0.6417], ["Sr", 0.3141, 0.4185, 0.5953], ["O", 0.9589, 0.485, 0.5562], ["B", 0.2994, 0.1542, 0.8592], ["O", 0.8089, 0.4345, 0.5933], ["O", 0.1522, 0.8214, 0.5596], ["Sr", 0.1149, 0.4627, 0.9364], ["O", 0.6367, 0.8379, 0.5553], ["O", 0.7782, 0.123, 0.8602], ["O", 0.1846, 0.1008, 0.8774], ["O", 0.2994, 0.0374, 0.8457], ["O", 0.3982, 0.289, 0.8558], ["O", 0.8212, 0.1584, 0.9674], ["O", 0.8619, 0.5152, 0.8372], ["O", 0.5412, 0.0819, 0.8499], ["Sr", 0.2813, 0.4531, 0.6881], ["Sr", 0.9466, 0.8211, 0.6629], ["B", 0.2614, 0.9026, 0.6314], ["O", 0.0428, 0.2108, 0.5923], ["B", 0.8217, 0.4232, 0.5688], ["O", 0.5318, 0.5197, 0.5574], ["O", 0.371, 0.7034, 0.5562], ["O", 0.4706, 0.3335, 0.6172], ["O", 0.9683, 0.4971, 0.9694], ["O", 0.3483, 0.6489, 0.968], ["B", 0.9445, 0.8878, 0.9188], ["B", 0.9559, 0.3484, 0.7163], ["B", 0.4187, 0.0926, 0.9557], ["O", 0.2526, 0.6884, 0.6918], ["O", 0.0712, 0.5002, 0.6695], ["O", 0.4827, 0.0222, 0.9689], ["O", 0.3496, 0.0058, 0.6176], ["O", 0.2987, 0.6276, 0.6079], ["O", 0.9465, 0.9342, 0.8942], ["O", 0.6674, 0.6394, 0.5937], ["B", 0.0009, 0.5987, 0.8382], ["O", 0.7798, 0.627, 0.7624], ["O", 0.9694, 0.3888, 0.6283], ["Sr", 0.6017, 0.3477, 0.8277], ["O", 0.1761, 0.3352, 0.9675], ["B", 0.6194, 0.7442, 0.6874], ["B", 0.4988, 0.8327, 0.5654], ["B", 0.5663, 0.3073, 0.7574], ["O", 0.3903, 0.5583, 0.9294], ["O", 0.7358, 0.1582, 0.6178], ["O", 0.5573, 0.2975, 0.7815], ["O", 0.6932, 0.3411, 0.5545]]}, "structure_after_r2scan": {"lattice_angstrom": [[9.228, 5.328, 0.0], [-9.228, 5.328, 0.0], [0.0, 0.0, 52.154]], "sites_fractional": [["Si", 0.9946, 0.4987, 0.5245], ["Si", 0.1642, 0.8296, 0.5287], ["Si", 0.9952, 0.9956, 0.5267], ["Si", 0.1653, 0.3341, 0.5237], ["Si", 0.338, 0.6714, 0.5254], ["Si", 0.334, 0.1671, 0.5284], ["Si", 0.5059, 0.5022, 0.525], ["Si", 0.6626, 0.8352, 0.5241], ["Si", 0.4997, 0.9951, 0.5256], ["Si", 0.67, 0.3338, 0.5236], ["Si", 0.8294, 0.6666, 0.5242], ["Si", 0.8419, 0.1692, 0.5251], ["C", 0.1661, 0.6646, 0.5148], ["C", 0.3327, 0.9992, 0.5153], ["C", 0.1661, 0.1654, 0.5144], ["C", 0.3363, 0.501, 0.5145], ["C", 0.4987, 0.8336, 0.5115], ["C", 0.5007, 0.3326, 0.5141], ["C", 0.6658, 0.6696, 0.5125], ["C", 0.8325, 0.9999, 0.5133], ["C", 0.6692, 0.1647, 0.5143], ["C", 0.8323, 0.5019, 0.512], ["C", 0.9997, 0.8315, 0.5142], ["C", 0.0003, 0.3359, 0.5122], ["Si", 0.1666, 0.6667, 0.4778], ["Si", 0.3326, 0.9995, 0.4783], ["Si", 0.1666, 0.1655, 0.4778], ["Si", 0.3342, 0.5004, 0.4774], ["Si", 0.4995, 0.8335, 0.4764], ["Si", 0.4995, 0.3327, 0.4775], ["Si", 0.6665, 0.6674, 0.4767], ["Si", 0.8332, 1.0, 0.4772], ["Si", 0.667, 0.1655, 0.4774], ["Si", 0.8335, 0.5008, 0.4765], ["Si", 0.0004, 0.8332, 0.4778], ["Si", 0.9997, 0.3336, 0.4766], ["C", 0.1667, 0.5, 0.4652], ["C", 0.3333, 0.8333, 0.4652], ["C", 0.1667, 1.0, 0.4652], ["C", 0.3333, 0.3333, 0.4652], ["C", 0.5, 0.6667, 0.4652], ["C", 0.5, 0.1667, 0.4652], ["C", 0.6667, 0.5, 0.4652], ["C", 0.8333, 0.8333, 0.4652], ["C", 0.6667, 1.0, 0.4652], ["C", 0.8333, 0.3333, 0.4652], ["C", 0.0, 0.6667, 0.4652], ["C", 0.0, 0.1667, 0.4652], ["Si", 0.1667, 0.5, 0.4289], ["Si", 0.3333, 0.8333, 0.4289], ["Si", 0.1667, 1.0, 0.4289], ["Si", 0.3333, 0.3333, 0.4289], ["Si", 0.5, 0.6667, 0.4289], ["Si", 0.5, 0.1667, 0.4289], ["Si", 0.6667, 0.5, 0.4289], ["Si", 0.8333, 0.8333, 0.4289], ["Si", 0.6667, 1.0, 0.4289], ["Si", 0.8333, 0.3333, 0.4289], ["Si", 0.0, 0.6667, 0.4289], ["Si", 0.0, 0.1667, 0.4289], ["C", 0.1667, 0.6667, 0.4168], ["C", 0.3333, 0.0, 0.4168], ["C", 0.1667, 0.1667, 0.4168], ["C", 0.3333, 0.5, 0.4168], ["C", 0.5, 0.8333, 0.4168], ["C", 0.5, 0.3333, 0.4168], ["C", 0.6667, 0.6667, 0.4168], ["C", 0.8333, 0.0, 0.4168], ["C", 0.6667, 0.1667, 0.4168], ["C", 0.8333, 0.5, 0.4168], ["C", 0.0, 0.8333, 0.4168], ["C", 0.0, 0.3333, 0.4168], ["Si", 0.1667, 0.6667, 0.3806], ["Si", 0.3333, 0.0, 0.3806], ["Si", 0.1667, 0.1667, 0.3806], ["Si", 0.3333, 0.5, 0.3806], ["Si", 0.5, 0.8333, 0.3806], ["Si", 0.5, 0.3333, 0.3806], ["Si", 0.6667, 0.6667, 0.3806], ["Si", 0.8333, 0.0, 0.3806], ["Si", 0.6667, 0.1667, 0.3806], ["Si", 0.8333, 0.5, 0.3806], ["Si", 0.0, 0.8333, 0.3806], ["Si", 0.0, 0.3333, 0.3806], ["C", 1.0, 0.5, 0.3686], ["C", 0.1667, 0.8333, 0.3686], ["C", 0.0, 0.0, 0.3686], ["C", 0.1667, 0.3333, 0.3686], ["C", 0.3333, 0.6667, 0.3686], ["C", 0.3333, 0.1667, 0.3686], ["C", 0.5, 0.5, 0.3686], ["C", 0.6667, 0.8333, 0.3686], ["C", 0.5, 1.0, 0.3686], ["C", 0.6667, 0.3333, 0.3686], ["C", 0.8333, 0.6667, 0.3686], ["C", 0.8333, 0.1667, 0.3686], ["Si", 1.0, 0.5, 0.3323], ["Si", 0.1667, 0.8333, 0.3323], ["Si", 0.0, 0.0, 0.3323], ["Si", 0.1667, 0.3333, 0.3323], ["Si", 0.3333, 0.6667, 0.3323], ["Si", 0.3333, 0.1667, 0.3323], ["Si", 0.5, 0.5, 0.3323], ["Si", 0.6667, 0.8333, 0.3323], ["Si", 0.5, 1.0, 0.3323], ["Si", 0.6667, 0.3333, 0.3323], ["Si", 0.8333, 0.6667, 0.3323], ["Si", 0.8333, 0.1667, 0.3323], ["C", 0.1667, 0.6667, 0.3202], ["C", 0.3333, 0.0, 0.3202], ["C", 0.1667, 0.1667, 0.3202], ["C", 0.3333, 0.5, 0.3202], ["C", 0.5, 0.8333, 0.3202], ["C", 0.5, 0.3333, 0.3202], ["C", 0.6667, 0.6667, 0.3202], ["C", 0.8333, 0.0, 0.3202], ["C", 0.6667, 0.1667, 0.3202], ["C", 0.8333, 0.5, 0.3202], ["C", 0.0, 0.8333, 0.3202], ["C", 0.0, 0.3333, 0.3202], ["H", 0.1667, 0.6667, 0.2997], ["H", 0.3333, 0.0, 0.2997], ["H", 0.1667, 0.1667, 0.2997], ["H", 0.3333, 0.5, 0.2997], ["H", 0.5, 0.8333, 0.2997], ["H", 0.5, 0.3333, 0.2997], ["H", 0.6667, 0.6667, 0.2997], ["H", 0.8333, 0.0, 0.2997], ["H", 0.6667, 0.1667, 0.2997], ["H", 0.8333, 0.5, 0.2997], ["H", 0.0, 0.8333, 0.2997], ["H", 0.0, 0.3333, 0.2997], ["Si", 0.9954, 0.4989, 0.0008], ["Si", 0.1635, 0.8341, 0.001], ["Si", 0.0042, 0.9994, 0.0008], ["Si", 0.1664, 0.3317, 0.9981], ["Si", 0.3357, 0.6623, 0.9996], ["Si", 0.3345, 0.1645, 0.0011], ["Si", 0.4962, 0.5014, 0.0006], ["Si", 0.6707, 0.8329, 1.0], ["Si", 0.4976, 0.0035, 0.0003], ["Si", 0.6732, 0.3371, 0.9998], ["Si", 0.8295, 0.669, 0.0013], ["Si", 0.8315, 0.165, 0.9972], ["C", 0.1682, 0.6668, 0.0104], ["C", 0.331, 0.9976, 0.0132], ["C", 0.1686, 0.1672, 0.0118], ["C", 0.3306, 0.4974, 0.0128], ["C", 0.5019, 0.8351, 0.0102], ["C", 0.5025, 0.3352, 0.0108], ["C", 0.6633, 0.6655, 0.013], ["C", 0.8361, 0.0006, 0.0111], ["C", 0.6664, 0.1674, 0.0117], ["C", 0.833, 0.504, 0.0128], ["C", 0.998, 0.8314, 0.0133], ["C", 0.9989, 0.3324, 0.011], ["Si", 0.1671, 0.6664, 0.0479], ["Si", 0.3328, 0.9995, 0.0488], ["Si", 0.1668, 0.1671, 0.0481], ["Si", 0.3323, 0.4991, 0.0484], ["Si", 0.5007, 0.8337, 0.0477], ["Si", 0.5008, 0.3338, 0.0479], ["Si", 0.6659, 0.6663, 0.0487], ["Si", 0.834, 0.0005, 0.0478], ["Si", 0.667, 0.167, 0.0478], ["Si", 0.8329, 0.5005, 0.0486], ["Si", 0.9994, 0.8328, 0.0489], ["Si", 0.9997, 0.3326, 0.0475], ["C", 0.1667, 0.5, 0.0602], ["C", 0.3333, 0.8333, 0.0602], ["C", 0.1667, 1.0, 0.0602], ["C", 0.3333, 0.3333, 0.0602], ["C", 0.5, 0.6667, 0.0602], ["C", 0.5, 0.1667, 0.0602], ["C", 0.6667, 0.5, 0.0602], ["C", 0.8333, 0.8333, 0.0602], ["C", 0.6667, 1.0, 0.0602], ["C", 0.8333, 0.3333, 0.0602], ["C", 0.0, 0.6667, 0.0602], ["C", 0.0, 0.1667, 0.0602], ["Si", 0.1667, 0.5, 0.0966], ["Si", 0.3333, 0.8333, 0.0966], ["Si", 0.1667, 1.0, 0.0966], ["Si", 0.3333, 0.3333, 0.0966], ["Si", 0.5, 0.6667, 0.0966], ["Si", 0.5, 0.1667, 0.0966], ["Si", 0.6667, 0.5, 0.0966], ["Si", 0.8333, 0.8333, 0.0966], ["Si", 0.6667, 1.0, 0.0966], ["Si", 0.8333, 0.3333, 0.0966], ["Si", 0.0, 0.6667, 0.0966], ["Si", 0.0, 0.1667, 0.0966], ["C", 0.1667, 0.6667, 0.1086], ["C", 0.3333, 0.0, 0.1086], ["C", 0.1667, 0.1667, 0.1086], ["C", 0.3333, 0.5, 0.1086], ["C", 0.5, 0.8333, 0.1086], ["C", 0.5, 0.3333, 0.1086], ["C", 0.6667, 0.6667, 0.1086], ["C", 0.8333, 0.0, 0.1086], ["C", 0.6667, 0.1667, 0.1086], ["C", 0.8333, 0.5, 0.1086], ["C", 0.0, 0.8333, 0.1086], ["C", 0.0, 0.3333, 0.1086], ["Si", 0.1667, 0.6667, 0.1448], ["Si", 0.3333, 0.0, 0.1448], ["Si", 0.1667, 0.1667, 0.1448], ["Si", 0.3333, 0.5, 0.1448], ["Si", 0.5, 0.8333, 0.1448], ["Si", 0.5, 0.3333, 0.1448], ["Si", 0.6667, 0.6667, 0.1448], ["Si", 0.8333, 0.0, 0.1448], ["Si", 0.6667, 0.1667, 0.1448], ["Si", 0.8333, 0.5, 0.1448], ["Si", 0.0, 0.8333, 0.1448], ["Si", 0.0, 0.3333, 0.1448], ["C", 1.0, 0.5, 0.1568], ["C", 0.1667, 0.8333, 0.1568], ["C", 0.0, 0.0, 0.1568], ["C", 0.1667, 0.3333, 0.1568], ["C", 0.3333, 0.6667, 0.1568], ["C", 0.3333, 0.1667, 0.1568], ["C", 0.5, 0.5, 0.1568], ["C", 0.6667, 0.8333, 0.1568], ["C", 0.5, 1.0, 0.1568], ["C", 0.6667, 0.3333, 0.1568], ["C", 0.8333, 0.6667, 0.1568], ["C", 0.8333, 0.1667, 0.1568], ["Si", 1.0, 0.5, 0.1931], ["Si", 0.1667, 0.8333, 0.1931], ["Si", 0.0, 0.0, 0.1931], ["Si", 0.1667, 0.3333, 0.1931], ["Si", 0.3333, 0.6667, 0.1931], ["Si", 0.3333, 0.1667, 0.1931], ["Si", 0.5, 0.5, 0.1931], ["Si", 0.6667, 0.8333, 0.1931], ["Si", 0.5, 1.0, 0.1931], ["Si", 0.6667, 0.3333, 0.1931], ["Si", 0.8333, 0.6667, 0.1931], ["Si", 0.8333, 0.1667, 0.1931], ["C", 0.1667, 0.6667, 0.2052], ["C", 0.3333, 0.0, 0.2052], ["C", 0.1667, 0.1667, 0.2052], ["C", 0.3333, 0.5, 0.2052], ["C", 0.5, 0.8333, 0.2052], ["C", 0.5, 0.3333, 0.2052], ["C", 0.6667, 0.6667, 0.2052], ["C", 0.8333, 0.0, 0.2052], ["C", 0.6667, 0.1667, 0.2052], ["C", 0.8333, 0.5, 0.2052], ["C", 0.0, 0.8333, 0.2052], ["C", 0.0, 0.3333, 0.2052], ["H", 0.1667, 0.6667, 0.2257], ["H", 0.3333, 0.0, 0.2257], ["H", 0.1667, 0.1667, 0.2257], ["H", 0.3333, 0.5, 0.2257], ["H", 0.5, 0.8333, 0.2257], ["H", 0.5, 0.3333, 0.2257], ["H", 0.6667, 0.6667, 0.2257], ["H", 0.8333, 0.0, 0.2257], ["H", 0.6667, 0.1667, 0.2257], ["H", 0.8333, 0.5, 0.2257], ["H", 0.0, 0.8333, 0.2257], ["H", 0.0, 0.3333, 0.2257], ["O", 0.8126, 0.317, 0.7157], ["O", 0.9254, 0.7445, 0.6089], ["O", 0.3422, 0.1474, 0.9697], ["O", 0.8181, 0.274, 0.6602], ["O", 0.1291, 0.5679, 0.8351], ["O", 0.0618, 0.9757, 0.6947], ["B", 0.031, 0.0145, 0.8775], ["Sr", 0.5472, 0.1633, 0.6963], ["O", 0.6856, 0.8172, 0.9684], ["B", 0.9588, 0.3894, 0.6559], ["B", 0.7397, 0.583, 0.7892], ["O", 0.5119, 0.7433, 0.6348], ["B", 0.1945, 0.7032, 0.8469], ["O", 0.5465, 0.323, 0.6618], ["O", 0.6116, 0.6029, 0.7027], ["O", 0.0954, 0.0435, 0.635], ["B", 0.8394, 0.413, 0.9555], ["O", 0.3976, 0.0755, 0.931], ["O", 0.9873, 0.6385, 0.69], ["O", 0.0203, 0.982, 0.9694], ["B", 0.6426, 0.7708, 0.6428], ["O", 0.0511, 0.8846, 0.9315], ["O", 0.9635, 0.0313, 0.8566], ["B", 0.8269, 0.254, 0.6326], ["O", 0.5168, 0.8368, 0.5933], ["O", 0.3108, 0.1894, 0.702], ["O", 0.7155, 0.838, 0.8564], ["O", 0.6778, 0.766, 0.668], ["O", 0.4867, 0.5158, 0.9691], ["B", 0.7914, 0.7185, 0.6089], ["O", 0.1488, 0.846, 0.9694], ["Sr", 0.321, 0.2648, 0.9291], ["O", 0.8209, 0.6887, 0.9694], ["O", 0.341, 0.1755, 0.5595], ["O", 0.6712, 0.5672, 0.8835], ["B", 0.4989, 0.3183, 0.6397], ["Sr", 0.8438, 0.7108, 0.851], ["Sr", 0.7778, 0.5395, 0.7215], ["O", 0.7057, 0.572, 0.8127], ["O", 0.7972, 0.6486, 0.5557], ["O", 0.8829, 0.1868, 0.557], ["B", 0.1857, 0.0805, 0.6991], ["O", 0.3345, 0.8108, 0.8471], ["B", 0.6242, 0.4618, 0.8991], ["B", 0.0227, 0.2405, 0.5687], ["O", 0.1481, 0.3391, 0.5552], ["O", 0.211, 0.2996, 0.6515], ["O", 0.573, 0.3626, 0.9153], ["B", 0.383, 0.9561, 0.8517], ["O", 0.7602, 0.804, 0.6266], ["Sr", 0.5558, 0.1742, 0.5906], ["O", 0.5094, 0.9706, 0.557], ["B", 0.6695, 0.5993, 0.5684], ["O", 0.5682, 0.295, 0.7391], ["B", 0.2395, 0.4298, 0.8859], ["B", 0.1511, 0.1715, 0.6434], ["O", 0.1547, 0.3264, 0.9005], ["B", 0.0917, 0.607, 0.6861], ["Sr", 0.5526, 0.7238, 0.8942], ["B", 0.6297, 0.0293, 0.8685], ["Sr", 0.7956, 0.993, 0.5911], ["O", 0.0441, 0.3075, 0.7172], ["B", 0.4395, 0.7285, 0.6111], ["O", 0.5957, 0.9731, 0.892], ["B", 0.411, 0.571, 0.9555], ["O", 0.9771, 0.9884, 0.5572], ["Sr", 0.1432, 0.9933, 0.587], ["O", 0.4406, 0.9112, 0.6905], ["B", 0.7664, 0.7656, 0.957], ["B", 0.3795, 0.7701, 0.692], ["B", 0.0724, 0.9014, 0.9576], ["Sr", 0.6576, 0.1381, 0.9304], ["B", 0.8101, 0.9791, 0.8568], ["O", 0.7046, 0.3547, 0.9683], ["O", 0.7937, 0.7955, 0.9308], ["O", 0.3245, 0.5432, 0.8742], ["Sr", 0.0743, 0.6158, 0.5973], ["O", 0.4534, 0.6893, 0.6916], ["O", 0.0729, 0.7005, 0.858], ["O", 0.8543, 0.3901, 0.9311], ["O", 0.1667, 0.7778, 0.6419], ["Sr", 0.3197, 0.4091, 0.5924], ["O", 0.9593, 0.4823, 0.556], ["B", 0.2981, 0.1261, 0.865], ["O", 0.8141, 0.427, 0.5936], ["O", 0.1539, 0.8181, 0.5595], ["Sr", 0.1116, 0.4556, 0.9367], ["O", 0.6367, 0.8342, 0.5555], ["O", 0.7666, 0.0815, 0.8577], ["O", 0.1759, 0.0857, 0.8811], ["O", 0.2855, 0.002, 0.8523], ["O", 0.4092, 0.2564, 0.8629], ["O", 0.8198, 0.1601, 0.9669], ["O", 0.8615, 0.4724, 0.8441], ["O", 0.5305, 0.0508, 0.8535], ["Sr", 0.2711, 0.4226, 0.6937], ["Sr", 0.9584, 0.8056, 0.6599], ["B", 0.2679, 0.8891, 0.6316], ["O", 0.043, 0.2093, 0.5924], ["B", 0.8232, 0.4194, 0.5689], ["O", 0.5333, 0.5177, 0.5572], ["O", 0.3708, 0.7007, 0.5563], ["O", 0.4557, 0.3122, 0.6169], ["O", 0.9706, 0.4983, 0.9695], ["O", 0.3464, 0.6431, 0.9681], ["B", 0.9292, 0.8636, 0.9194], ["B", 0.9279, 0.3104, 0.7163], ["B", 0.3992, 0.0716, 0.9559], ["O", 0.2303, 0.6714, 0.6962], ["O", 0.0646, 0.4815, 0.6716], ["O", 0.477, 0.0156, 0.969], ["O", 0.3528, 0.9948, 0.6179], ["O", 0.3079, 0.6156, 0.608], ["O", 0.9341, 0.9085, 0.8947], ["O", 0.6704, 0.629, 0.5941], ["B", 0.0004, 0.5561, 0.8453], ["O", 0.7788, 0.5976, 0.7662], ["O", 0.97, 0.3796, 0.6295], ["Sr", 0.6061, 0.3117, 0.8331], ["O", 0.1768, 0.3314, 0.9674], ["B", 0.5832, 0.6882, 0.6887], ["B", 0.4996, 0.8294, 0.5655], ["B", 0.5636, 0.2791, 0.7631], ["O", 0.3958, 0.5537, 0.9301], ["O", 0.7376, 0.1502, 0.6177], ["O", 0.5608, 0.2651, 0.7871], ["O", 0.6931, 0.341, 0.5549]]}, "definitions": "The barrier for holes is the channel's valence edge less the insulator's, and that for electrons is the insulator's conduction edge less the channel's. By our own rule, the glass's valence edge passes over one filled level for every 20 anions, which in oxides usually puts it 0.2 to 0.7 eV under the highest, and with nitrogen can put it further. Its conduction edge passes over up to as many empty levels that are spread over fewer than ten atoms.", "run_times": ["r²SCAN and HSE06 on the channel's crystal (8 atoms): 8 s on 16 vCPUs (Intel Xeon).", "melt, quench and vibrations of the glass with PET-MAD, 6 runs (122 atoms): 3,415 to 3,608 s each on 4 vCPUs (AMD EPYC).", "r²SCAN relaxation of the glass in the DFT code, 6 runs (122 atoms): 306 to 1,105 s each on 16 vCPUs (AMD EPYC, Intel Xeon).", "levels of the glass in the DFT code, once with HSE06 and twice with dielectric-dependent PBE0, 6 runs (122 atoms): 267 to 363 s each on 16 vCPUs (AMD EPYC).", "melt and quench of the insulator on the channel with PET-MAD, 10 runs (295 atoms): 872 to 2,196 s each on 16 vCPUs (AMD EPYC, Intel Xeon).", "r²SCAN relaxation of the stack in the DFT code, 10 runs (391 atoms): 268 to 475 s each on 16 vCPUs (AMD EPYC, Intel Xeon)."]}